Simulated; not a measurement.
{"property": "capture of carriers at a defect's level", "host": "α-Al₂O₃", "formula": "Al2O3", "space_group": "R-3c", "defect": "Hf on a site of Al next to a vacancy of O", "symbol": "Hf_Al–v_O", "level": "(+3/+2)", "method": "Every value is calculated by DFT, and not measured, in our plane-wave PAW DFT code. Each is under its method's name: the screened hybrid HSE06; DD-r²SCAN, which is r²SCAN with a share of 1/ε∞ = 0.322 of unscreened exact exchange; the middle-range hybrid HISS; or plain r²SCAN, whose gap is too narrow. The cell has 190 sites, on r²SCAN's lattice, with one mean-value k-point and smooth cutoffs centred on 510 eV (HSE06 and HISS) and 540 eV (DD-r²SCAN and r²SCAN). Each charge's start came from a search of many sites, shapes and spins in r²SCAN and HSE06, on an earlier build. HSE06 relaxed those starts. To find two states that a downhill path joins, one charge's structure is then given the other charge and relaxed. Each method relaxed both states at those spins, and followed each along the line through the minima, with closed shells kept unpolarised. Lower electronic states were searched for at both minima's structures, and not at the other points. The points take a looser SCF tolerance than the default, which moved a test's energy by under 0.2 meV. Where the carrier leaves its orbital on the defect, the difference of the two curves is extended as a straight line. Levels have Kumagai and Oba's correction (Phys. Rev. B 89, 195205), and count from that method's own band edges. The ions beyond the cell are added, as a second vibration that a point charge displaces, to the relaxation energies, Huang–Rhys factors, light, barriers and cross-sections. Cross-sections follow Alkauskas, Yan and Van de Walle (Phys. Rev. B 90, 075202), on each method's anharmonic curves. All take HSE06's electron–phonon coupling with the bands within 26 meV of the edge, uncorrected for the cell's charge, and a point charge's Sommerfeld factor at HSE06's harmonic mean mass. That analysis is by our own code. There is no spin–orbit coupling, dispersion term, vibrational entropy or narrowing of the gap by vibrations.", "lab_check": {"result": "This kind missed most of the marks that were set before it was compared with measurements. Only its levels passed. The figures are HSE06's, mostly for Si, Ge and GaN, and no gate oxide or silicon nitride was checked.", "levels": "Passed in HSE06 and DD-r²SCAN, and missed in the other two. 55 of 57 were found, and missed by 0.13 eV on average (10% of the gap), and by up to 0.67. DD-r²SCAN's missed by 0.13, HISS's by 0.18 and r²SCAN's by 0.28. Differences within a host missed by 0.14 eV, which is 90% of their mean size, though those over 0.2 eV had the right sign in 93% of pairs. The only three in oxides (Ga₂O₃ and ZnO) were all about 0.4 eV too shallow (34 to 71% of their depth). HSE06's gaps of GaN and AlN are 8% too narrow, and the other hybrids' 5 to 16% too wide. Oxides' gaps may be further off.", "relaxation_energies": "Missed. 20 were too large by 0.17 eV on average (53% of the measured mean), as an offset and not a factor, and the other hybrids' were larger still. In GaN about 0.07 eV of that comes from how the measured ones are defined. Changes within a host were good to 28%, and those over 0.1 eV had the right sign in 96% of pairs. Ten phonon energies were 37% too low, largely as they leave out the ions beyond the cell.", "light": "Missed. All 16 energies were too low, by 0.45 eV on average (17%; DD-r²SCAN's missed by 12% and HISS's by 11%) and by up to 1.3 in ZnO, though changes over 0.2 eV within a host all had the right sign. Ten widths in GaN were within 11% on average, but their order was unreliable.", "cross_sections": "Missed badly. 30 of 44 got a value. The 16 that release under three times their relaxation energy were off by a median factor of 10, and by up to 10⁵. The other 14 were off by a median factor of about 6,000, and by up to 10¹⁰ or more, nearly all too low, as were all 7 at attractive centres.", "barriers": "Missed. The cross-sections' own had a value for only 11, which missed by 0.02 eV on average, or as much as their size. Of the 16 classical barriers on the curves, 8 were under 0.1 eV, and the rest were 0.12 to 2.3 eV. So a high barrier or a small cross-section here doesn't show that the real capture is slow."}, "known_error": "A random sample, of 69 levels of 25 defects, was repeated in HSE06 in a cell about twice as large, at one k-point. In gaps over 2 eV the levels moved by 0.3% of the gap on average, the relaxation energies by 1.5% of their mean and the barriers by 5% of theirs. In narrower gaps those were 1.3%, 7% and 27%, the last mostly in a few cases. Cross-sections typically moved under twofold, but at worst by over 10⁵ (in Ge). By the later, fuller set of those repeats, about one in nine distances between the minima, and one in seven Huang–Rhys factors, moved by 10% or more. Searching 26 crossings in all coordinates changed their barriers by about 20% of their mean, and lowered 5 by over 0.1 eV. In a small cell, VASP's HSE06 repeated 172 sums of the two relaxation energies to 0.3% of their mean in the wider gaps, and to 0.5% in the narrower. In one more it ended in another electronic state, and was 55% higher. A barrier that rests on an extended curve is rough. Searching 61 defects again, with three times the random moves, found a lower state at 7 of their 183 stable charges (4%).", "definitions": "Q is the mass-weighted distance along the straight line from the higher charge's minimum (x = 0) to the lower's (x = 1). A charge's relaxation energy is its energy at the other's structure above its own minimum. Its phonon energy is from the cell's curvature along Q about that minimum, and its Huang–Rhys factor counts the phonons in its relaxation. A barrier on the curves is the least classical energy at which the two states meet, with the carrier at its band's edge. Tunnelling or a crossing off the line can make a real activation energy far lower, and a repulsive centre's field adds to it. Marcus's is (released − λ)²/4λ, for the mean relaxation energy λ, where the two are within twofold. A capture is inverted if it releases more than the final charge's relaxation energy. Light's energies are vertical ones, between the level and that band's edge. They're given where they lie in the gap and both charges keep the carrier on the defect, and don't show that it glows. A width is at half height, for a Gaussian. It takes one vibration along the line for all those in the cell, and so is narrower than they would give wherever soft and stiff ones both take part. A cross-section is for direct capture by many phonons alone, into one final structure, and is the coefficient over √(3kT/m), with the density-of-states mass. It leaves out capture through excited or hydrogen-like states, other vibrations, Auger capture and light, so a real one can be far larger. The carrier is taken to be in its band, though many oxides trap holes by themselves. A host's atom between the sites, with an empty site beside it, has sometimes just swung aside by about 1 Å, with its bonds whole. A small v is a vacancy.", "notes_with_values_in_HSE06_unless_they_name_another_method": ["Some of these results are doubtful; see the notes after them."], "band_gap_eV": {"HSE06": 8.11, "DD-r²SCAN": 10.15, "HISS": 9.45, "r²SCAN": 7.15}, "level_above_valence_band_eV": {"HSE06": 2.77, "DD-r²SCAN": 3.78, "HISS": 3.42, "r²SCAN": 1.94}, "distance_between_the_minima_u½Å": {"HSE06": 2.65, "DD-r²SCAN": 2.68, "HISS": 2.69, "r²SCAN": 2.63}, "longest_move_of_an_atom_Å": {"HSE06": 0.16, "DD-r²SCAN": 0.15, "HISS": 0.15, "r²SCAN": 0.16}, "part_of_each_relaxation_energy_from_ions_beyond_the_cell_eV": 0.39, "states": [{"charge": 3, "net_spin_μB": 0, "structure_in_HSE06": "One Hf lies on a 6-fold site of Al, with 5 O at 1.89 to 2.11 Å. A 4-fold site of O is empty, 2.23 Å from the Hf.", "relaxation_energy_eV": {"HSE06": 1.45, "DD-r²SCAN": 1.53, "HISS": 1.55, "r²SCAN": 1.41}, "phonon_energy_meV": {"HSE06": 36, "DD-r²SCAN": 37, "HISS": 37, "r²SCAN": 35}, "Huang_Rhys_factor": {"HSE06": 33.0, "DD-r²SCAN": 35.0, "HISS": 35.0, "r²SCAN": 32.0}}, {"charge": 2, "net_spin_μB": 1, "structure_in_HSE06": "One Hf lies on a 6-fold site of Al, with 5 O at 1.94 to 2.11 Å. A 4-fold site of O is empty, 2.08 Å from the Hf.", "relaxation_energy_eV": {"HSE06": 1.51, "DD-r²SCAN": 1.58, "HISS": 1.59, "r²SCAN": 1.47}, "phonon_energy_meV": {"HSE06": 37, "DD-r²SCAN": 38, "HISS": 38, "r²SCAN": 36}, "Huang_Rhys_factor": {"HSE06": 34.0, "DD-r²SCAN": 35.0, "HISS": 35.0, "r²SCAN": 33.0}}], "electron_capture": {"reaction": "Hf_Al–v_O(+3) + e⁻ → Hf_Al–v_O(+2)", "centre": "attractive", "energy_released_eV": {"HSE06": 5.34, "DD-r²SCAN": 6.37, "HISS": 6.02, "r²SCAN": 5.21}, "barrier_rests_on_an_extended_curve_in": "HSE06 and r²SCAN", "barrier_on_the_curves_eV": {"HSE06": "over 2.5", "DD-r²SCAN": "over 2.5", "HISS": "over 2.5", "r²SCAN": "over 2.5"}, "Marcus's_barrier_eV": {"HSE06": "over 2.5", "DD-r²SCAN": "over 2.5", "HISS": "over 2.5", "r²SCAN": 2.48}, "emitted_light_eV": {"HSE06": 3.83, "DD-r²SCAN": 4.79, "HISS": 4.43, "r²SCAN": 3.74}, "its_width_at_0_K_eV": {"HSE06": 0.68, "DD-r²SCAN": 0.69, "HISS": 0.69, "r²SCAN": 0.67}, "absorbed_light_that_frees_the_carrier_eV": {"HSE06": 6.79, "DD-r²SCAN": 7.9, "HISS": 7.57, "r²SCAN": 6.62}, "doubts_on_the_cross_section": "In HSE06 the capture releases over three times its relaxation energy, where one vibration gives far too little, and other routes usually take over. An attractive centre often captures much faster through its hydrogen-like states.", "direct_multiphonon_cross_section_at_300_K_cm²": {"HSE06": "under 1e-24", "DD-r²SCAN": "under 1e-24", "HISS": "under 1e-24", "r²SCAN": "under 1e-24"}, "in_HSE06": {"coupling_eV_per_u½Å": 0.054, "coupling_taken_at": "Hf_Al–v_O(+2)", "Sommerfeld_factor_at_300_K": 30.0}}, "hole_capture": {"reaction": "Hf_Al–v_O(+2) + h⁺ → Hf_Al–v_O(+3)", "centre": "repulsive", "energy_released_eV": {"HSE06": 2.77, "DD-r²SCAN": 3.78, "HISS": 3.42, "r²SCAN": 1.94}, "barrier_on_the_curves_eV": {"r²SCAN": 0.06}, "Marcus's_barrier_eV": {"HSE06": 0.28, "DD-r²SCAN": 0.8, "HISS": 0.55, "r²SCAN": 0.04}, "emitted_light_eV": {"HSE06": 1.32, "DD-r²SCAN": 2.25, "HISS": 1.88, "r²SCAN": 0.53}, "its_width_at_0_K_eV": {"HSE06": 0.66, "DD-r²SCAN": 0.68, "HISS": 0.68}, "absorbed_light_that_frees_the_carrier_eV": {"HSE06": 4.28, "DD-r²SCAN": 5.36, "HISS": 5.01, "r²SCAN": 3.41}, "doubts_on_the_cross_section": "The coupling along the line is very weak, as it is where symmetry forbids it, so other vibrations, or a band just past the edge, may carry the capture. A point charge overstates the repulsion of so heavy or weakly screened a carrier.", "direct_multiphonon_cross_section_at_300_K_cm²": {"HSE06": 1.7e-24, "DD-r²SCAN": "under 1e-24", "HISS": "under 1e-24", "r²SCAN": 4.7e-22}, "in_HSE06": {"coupling_eV_per_u½Å": 0.004, "coupling_taken_at": "Hf_Al–v_O(+3)", "Sommerfeld_factor_at_300_K": 5.9e-06, "coefficient_at_300_K_cm³_per_s": 1.3e-17, "cross_section_cm²": {"150 K": "under 1e-24", "450 K": 2.6e-23}}}, "agreement_between_methods": {"the_level_lies": {"in the gap's lower half": "HSE06, DD-r²SCAN, HISS and r²SCAN"}, "the_lower_barrier_on_the_curves_is": {"the hole's": "HSE06, DD-r²SCAN, HISS and r²SCAN"}, "the_electron's_capture_is": {"inverted": "HSE06, DD-r²SCAN, HISS and r²SCAN"}, "the_hole's_capture_is": {"inverted": "HSE06, DD-r²SCAN, HISS and r²SCAN"}, "range_of_λ_among_the_hybrids_as_percent_of_its_mean": 6}, "atoms_in_HSE06": {"orbital_that_takes_the_carrier": "By Löwdin's projections at x = 0.5 and one k-point, which can make like atoms differ, it has 22% on Hf1 (mostly d), 17% on Al3 (mostly p), 15% on Al1 (mostly p) and 9% on Al2 (mostly p), and 1% on the half of the atoms that is furthest from the defect.", "bonds_and_near_distances_that_change_most_Å_from_+3_to_+2": ["Al1–Hf1 4.042 → 3.752", "Al1–Al3 3.797 → 3.540", "Hf1–Al3 3.222 → 3.015", "O4–Al4 2.053 → 1.952", "Al6–O5 2.010 → 1.925", "Al1–O7 1.774 → 1.849", "O8–Al3 1.765 → 1.834", "O1–Hf1 1.889 → 1.943", "O6–Al5 2.081 → 2.035"], "shortest_distances_between_a_vacancy's_neighbours_Å": ["Al–Hf 3.08 → 2.93 (2.65 in the perfect crystal)", "Al–Al 3.13 → 2.98 (2.79 in the perfect crystal)", "Hf–Al 3.22 → 3.01 (2.79 in the perfect crystal)", "Al–Al 3.80 → 3.54 (3.22 in the perfect crystal)", "Al–Hf 4.04 → 3.75 (3.50 in the perfect crystal)", "Al–Al 4.06 → 3.86 (3.50 in the perfect crystal)"], "columns": "atom | place at x = 0, in Å from the defect's middle | move to x = 1, in Å | moments at x = 0 and 1, in μB | Bader charges likewise", "nearest_atoms": ["Hf1 | 0.41 0.68 -0.79 | -0.06 -0.09 0.11 | 0.00 0.23 | 2.68 2.33", "O1 | 1.34 2.19 -1.44 | -0.03 -0.08 0.02 | 0.00 0.02 | -1.53 -1.56", "O2 | -1.48 0.63 -1.35 | -0.01 0.03 -0.04 | 0.00 0.01 | -1.59 -1.59", "O3 | 1.12 -1.07 -1.37 | 0.02 0.02 -0.04 | 0.00 0.02 | -1.59 -1.62", "O4 | 1.71 0.55 0.82 | 0.07 0.05 0.02 | 0.00 0.03 | -1.61 -1.65", "O5 | -0.45 1.73 0.83 | -0.01 0.09 0.01 | 0.00 0.03 | -1.62 -1.66", "Al1 | -2.32 -0.81 1.79 | 0.13 0.02 -0.08 | 0.00 0.15 | 2.56 2.47", "Al2 | 0.37 0.70 2.29 | -0.01 -0.04 -0.04 | 0.00 0.10 | 2.57 2.54", "Al3 | 0.44 -2.49 -0.21 | -0.05 0.12 0.07 | 0.00 0.16 | 2.56 2.44", "O6 | -1.09 -2.14 -1.30 | -0.02 -0.01 -0.05 | 0.00 0.03 | -1.72 -1.73", "Al4 | 2.82 2.04 -0.04 | -0.03 -0.02 0.00 | 0.00 0.00 | 2.58 2.59", "Al5 | 0.35 -2.20 -2.80 | 0.00 0.00 0.03 | 0.00 0.00 | 2.59 2.59", "Al6 | 0.34 3.38 1.66 | -0.01 -0.01 -0.01 | 0.00 0.00 | 2.59 2.59", "O7 | -3.60 -0.76 3.02 | 0.06 -0.01 -0.05 | 0.00 0.00 | -1.73 -1.73", "O8 | 1.12 -3.53 -1.45 | -0.04 0.04 0.04 | 0.00 0.00 | -1.73 -1.72"]}, "curves_in_HSE06": {"columns": "x | Q in u½Å | the cell's energy in eV above its own minimum, of Hf_Al–v_O(+3) | of Hf_Al–v_O(+2). Brackets mark a point that the curve leaves out, as one charge's electrons are changing their state there or before it, and a dash one that wasn't obtained.", "points": ["-1.54 | -4.07 | 2.601 | (6.767)", "-1.13 | -2.99 | 1.403 | 4.891", "-0.74 | -1.97 | 0.604 | 3.321", "-0.36 | -0.96 | 0.142 | 2.049", "0.00 | 0.00 | 0.000 | 1.115", "0.25 | 0.66 | 0.067 | 0.631", "0.50 | 1.32 | 0.267 | 0.282", "0.75 | 1.99 | 0.598 | 0.071", "1.00 | 2.65 | 1.057 | 0.000", "1.35 | 3.58 | 1.914 | 0.143", "1.72 | 4.55 | 3.062 | 0.604", "2.09 | 5.54 | 4.463 | 1.405", "2.48 | 6.56 | 6.128 | 2.604"]}, "host_crystal": {"primitive_cell_Å": ["-4.7596 0.0000 0.0000", "2.3798 -4.1219 0.0000", "-2.3798 1.3740 4.3321"], "supercell_matrix": [[-2, -3, -1], [0, 2, -1], [3, 0, -1]], "nearest_image_Å": 12.7, "means_over_directions_in_r²SCAN": {"optical_permittivity": 3.1, "static_permittivity": 10.1, "mean_longitudinal_optical_phonon_meV": 108}, "masses_of_one_band_and_valley_in_HSE06": {"electron": {"density_of_states": 0.38, "harmonic_mean": 0.38}, "hole": {"density_of_states": 2.1, "harmonic_mean": 0.9}}}, "notes_on_the_results": {"notes_with_values_in_HSE06_unless_they_name_another_method": ["This Hf_Al–v_O(+2) lies 0.19 eV above the lowest that was found at that charge, and so is metastable. The level between the two charges' lowest states is at 2.59 eV from the valence band's edge.", "In the search for starts this pair at +3 and +2 lay above its separated parts at every Fermi level, so there it isn't bound, and would last only while they can't move."]}, "run_times": ["HSE06 relaxation and search for lower electronic states in our DFT code, 4 runs (189 atoms): 21 to 24 s each on one H100.", "HSE06 in our DFT code: both charges' relaxations, the points of both curves, and the searches for lower electronic states (189 atoms): 158 s on one H100.", "HSE06 relaxation of the perfect supercell, and band edges in the primitive cell, in our DFT code (190 atoms): 22 s on one H200.", "HSE06 electron–phonon couplings with the band edges in our DFT code (189 atoms): 106 s on one H100.", "DD-r²SCAN in our DFT code: both charges' relaxations, the points of both curves, and the searches for lower electronic states (189 atoms): 197 s on one H100.", "DD-r²SCAN relaxation of the perfect supercell, and band edges in the primitive cell, in our DFT code (190 atoms): 14 s on one H200.", "HISS in our DFT code: both charges' relaxations, the points of both curves, and the searches for lower electronic states (189 atoms): 195 s on one H100.", "HISS relaxation of the perfect supercell, and band edges in the primitive cell, in our DFT code (190 atoms): 28 s on one H200.", "r²SCAN in our DFT code: both charges' relaxations, the points of both curves, and the searches for lower electronic states (189 atoms): 748 s on 32 vCPUs (AMD EPYC 9755).", "r²SCAN relaxation of the perfect supercell, and band edges in the primitive cell, in our DFT code (190 atoms): 12 s on 32 vCPUs (AMD EPYC)."]}